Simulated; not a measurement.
{"title": "A matched pair for the selective deposition of Ru: Ru(tmm)(CO)₃, with SiMe₂(C₂H₄CF₃)(NMe₂) as the inhibitor, on Ru(0001) and on SiO₂", "precursor": "Ru(tmm)(CO)₃ [tricarbonyl(trimethylenemethane)ruthenium]", "inhibitor": "SiMe₂(C₂H₄CF₃)(NMe₂) [(dimethylamino)dimethyl(3,3,3-trifluoropropyl)silane]", "series": ["Selective deposition: Ru(tmm)(CO)₃ [tricarbonyl(trimethylenemethane)ruthenium], after each inhibitor, on two surfaces. The first is bare Ru(0001), and the second is amorphous SiO₂ with 4.1 OH per nm²"], "method": "Plane-wave PAW DFT, on periodic slabs. Learned potentials quenched any glass and proposed the poses and paths, and r²SCAN+rVV10 refined the lowest, so it gives the structures, bond lengths and charges. The other functionals' energies are single points on those structures, with hybrids only where the slab has a gap. A lower pose or path may exist, and only a few sorts of first reaction were searched. On a layer those were up to three sorts at what is left of the surface, and one attack on the inhibitor.", "known_errors": "Such calculations failed our test of whether they predict a measured selectivity. A kinetic rule, which we fixed beforehand, turned their energies into a call of growth on one surface, on the other, or with no selectivity. It was right for 22 of 50 published cases (44%), where always saying “no selectivity” is right for 25. Of the 25 selective cases it got 6 and had 3 backwards, and it called 9 of the other 25 selective. Where all the functionals agreed it was right for 19 of 38. On 24 further cases it got 11, as does that same guess. This tests the slabs, the energies and that rule together, and says nothing of any one energy's accuracy. The simpler comparisons of rates that are given here weren't tested themselves, and neither they nor the methods' agreement should be read as a forecast of whether or where a film grows. Each surface is one small, ideal patch, which is taken to stay as it is. A rate is that of the most reactive site that was found, however scarce, so a face with few such sites can seem as reactive as one with many. Steps, grain boundaries, dirt, later reactions, the precursor's decomposition in the gas and the growth of nuclei are left out, so a ratio of first steps' rates isn't a film's selectivity. This method's transition states missed our check against measurements: r²SCAN+rVV10 put 18 of 19, mostly of small molecules on silicon and metals, lower against the gas than experiments do, and was off by 0.38 eV on average (76% of their mean size, or 3.7 decades in a rate at 250 °C), and rev-vdW-DF2 by 0.30 eV (59%). A second check judged r²SCAN+rVV10's mean errors by pass marks that we fixed beforehand. Its measurements are mostly of small molecules, and its desorptions mostly of weakly bound ones, near 200 K. The 55 free-energy barriers to desorption from metals were 22% off, mostly too high, which passes, but is no better than guessing one value for all (rev-vdW-DF2 was 30% off, mostly too low, and misses). Without Au and Ag r²SCAN+rVV10's error is 32%, which would miss. The 31 on bare oxides and graphite were 18% off, which passes (rev-vdW-DF2 was 29% off, and misses). The 20 prefactors of desorption were 1.5 decades off, mostly too high, which only just passes, but is no better than guessing one value for all. The 16 free-energy barriers to a first reaction on metals were 26% off, mostly too low, which misses (rev-vdW-DF2 was 26% off, mostly too low, and misses). The 14 free-energy barriers to a layer's decomposition on metals were 51% off, mostly too high, which misses, and is no better than guessing one value for all (rev-vdW-DF2 was 50% off, and misses). The worst was four times too high, in a perfect layer that left its fragments no free site, and 3 more layers gave no value. The 10 chances that a precursor reacts at a collision were 4.2 decades off, too high in 8, which misses, and is no better than guessing one value for all (rev-vdW-DF2 was 4.0 decades off, too high in 8, and misses). About half of those references are our estimates from the dose that saturates a face, whereas the calculation is for its best site. The 12 chances that H₂ or CH₄ reacts at a collision with a metal were 1.6 decades off, too high in 12, which passes (rev-vdW-DF2 was 1.0 decades off, too high in 10, and passes). The 43 full layers' densities were 27% off, which misses. On metals the outcome was right for 42 of 43 molecules that react on heating, and 18 of 27 that leave whole, which misses. Another 5 of its slowest cases hadn't ended. No rate was checked for a precursor of Mo, Ru or Hf, on a native oxide, or for any precursor on a layer. The SiO₂ slab isn't in its lowest form. The values here count from the slab as it was prepared, unless they say otherwise.", "definitions": "Energies are electronic ones, in eV, with no zero-point term. A binding energy, a top and a reaction energy count from the surface and the molecule apart, and are negative where they lie lower. A reaction's top is its highest saddle, or what stands in for one, and its products may lie higher still. Its barrier is that top above the whole molecule's bound state, as it's given. No barrier was searched between that state and the gas or a path's start, so the desorption barrier is taken as the binding's size. A reaction's values are those of the site where its path was followed, and its product may lie lower at another. A table of the fastest reaction's rates takes each method's own fastest at each temperature. But on a layer each reaction's way in from the gas was followed too, and gives the top where it's the harder step. A layer's loss counts from the intact layer, with any co-reactant apart. It's that of one of the better-held molecules, so a weaker one may go sooner, and the last ones later. A method that has no value for it is given r²SCAN+rVV10's in the fates. Those and the uptakes are a freshly dosed layer's, before any co-reactant. A star marks what is bound to the surface, and ·H a molecule or ligand that has taken up a hydrogen.", "rates": {"about": "Rates are by transition-state theory, from each named method's energies on r²SCAN+rVV10's structures, with a value for each temperature. The spread is the range of the methods' logarithms. rev-vdW-DF2 and optB88-vdW are close kin, so their agreement shows little. Gases are ideal, with their translation, rigid rotation, symmetry number and spin. Calculated vibrations are r²SCAN+rVV10's harmonic ones, of the whole molecule and of the surface's light atoms that it engages. A small imaginary one counts as real, and any under 50 cm⁻¹ is raised to that. Estimated vibrations come from a rule of ours, which turns a gas's rigid motions into soft vibrations and is fitted to calculated ones, so their prefactors are only typical ones. On 919 calculated states, most of them outside that fit, it misses the free energy's thermal part by 12% on average (about 13-fold in a rate at 280 °C), and by far more with bulky ligands, so it's shifted to match a like calculated state where there is one. For a bulky precursor that is bonded or reacting on an insulator's layer, that shift instead comes from fits of ours to how tightly its structure is held, made on about 4,000 calculated states. With each face left out in turn, they miss those states' thermal part by 5% on average (about threefold in a rate at 250 °C). They're less sure in the most crowded states, and at a top that is no saddle. On a conductor's layer the same fits are used, and are less sure, since they were made on insulators. They're corrected there by half of their mean miss on the clean face, for that precursor or else for others. Every site is taken to cover 0.2 nm², to match the calculated one, to ignore its neighbours and to trap each molecule that strikes it while it's empty. Desorption follows from that by detailed balance. “At once” marks a constant over kT/h, about 10¹³ s⁻¹, where this theory fails and no spread is given. A reaction's rate is how fast an unreacted site is converted for good, if that were its only reaction. A product can fall back until its by-product leaves, or until a further step uses it up, which is assumed to take a second. Only the time that a site spends unreacted is counted, so a rate can exceed that step's. A reaction with no barrier, whose product lies below the bound molecule, is taken straight from the gas, with no wait as that molecule, so its rate is an upper limit. A layer's group that leaves as a molecule counts as lost only once it's in the gas. An H atom that splits off an arriving molecule on a metal is assumed not to return. The rate includes the wait for a molecule, so it can't exceed the collisions, and methods that all reach that limit may still differ on the barrier. Tunnelling, other conformers and a weakly bound molecule's free gliding are left out, so the spread isn't the whole error. These are single steps on an ideal face, and not rates of growth.", "celsius": [150, 250, 350], "pressures_Pa": {"precursor": 10, "inhibitor": 100}}, "surfaces": {"Ru(0001)": {"is": "bare Ru(0001)", "work_function_eV": {"r²SCAN+rVV10": 5.15}}, "SiO₂": {"is": "amorphous SiO₂ with 4.1 OH per nm²", "note": "This is one patch of 1.5 nm² of one glass, whose sites differ from each other and from other patches'. It has strained small rings, and hollows about 5 Å deep.", "its_form_here": "These are the values of another form of the surface, 0.02 eV below the prepared one in r²SCAN+rVV10, to which it relaxed once a molecule was taken off.", "slab's_band_edges_from_the_vacuum_eV": {"r²SCAN+rVV10": {"highest_filled": -7.92, "lowest_empty": -1.73}, "HSE06-D3(BJ)": {"highest_filled": -8.86, "lowest_empty": -1.55}}}}, "precursor_on_the_clean_surfaces": {"Ru(0001)": {"cell": "1.01 nm², 64 atoms before the gas, 3×3 k-points and 540 eV", "doubts": ["Some of these results are doubtful; see the notes after them."], "whole_molecule": {"held_by": "10 bonds between its C and the face's Ru, 3 bonds between its Ru and the face's Ru and 1 bond between its O and the face's Ru", "shortest_distances_Å": {"its C to the face's Ru": 2.0, "its Ru to the face's Ru": 2.66, "its O to the face's Ru": 2.19}, "its_most_stretched_bond": "Ru–C, by 61%", "bader_charge_of_the_bound_molecule_e": -1.39, "binding_energy_eV": {"r²SCAN+rVV10": -4.17, "rev-vdW-DF2": -3.54, "optB88-vdW": -3.2, "spread": "0.97 eV (23%)"}, "vibrations": "calculated", "desorption": {"log10_prefactor_per_second_at_250_C": 18.9, "log10_rate_constant_per_second": {"r²SCAN+rVV10": [-32.3, -22.5, -15.8], "rev-vdW-DF2": [-24.7, -16.3], "optB88-vdW": [-20.7, -13.1, -8.0]}}}, "fastest_reaction_by_r²SCAN+rVV10_at_250_C": {"equation": "Ru(tmm)(CO)₃ → C₇H₅O₃Ru* + H*, by C–H scission", "doubts": ["Its top is the highest structure on the lowest way through all that DFT's search calculated, and may be no true saddle.", "Some of these results are doubtful; see the notes after them."], "sort": "scission of one of its C–H bonds", "lengths_at_its_top_Å": {"C–H, parting": 1.57}, "bader_charge_of_the_gas's_atoms_at_its_end_e": -1.74, "reaction_energy_eV": {"r²SCAN+rVV10": -4.55, "rev-vdW-DF2": -3.88, "optB88-vdW": -3.49, "spread": "1.06 eV (23%)"}, "vibrations": "calculated", "log10_prefactor_per_second_at_250_C": 13.1, "notes_on_the_results": {"doubts": ["An approximate top stands in for its transition state, so its rate is rough."]}}, "other_reactions": [{"equation": "Ru(tmm)(CO)₃ → Ru(tmm)(CO)₂* + CO*", "doubts": ["Some of these results are doubtful; see the notes after them."], "r²SCAN+rVV10": {"reaction_energy_eV": -4.26}, "notes_on_the_results": {"doubts": ["At 250 °C its product mostly falls back.", "Its top has no imaginary vibration among the atoms that were moved, so it's very flat, or needs more of the face to move.", "Its reaction energy is that of a lower form of the product, to which no way was calculated."]}}], "notes_on_the_results": {"doubts": ["The bound molecule has a bond far longer than in the gas (Ru–C, by 61%), so it's only loosely called whole. Its binding, and the barriers that count from it, are those of a molecule that has already opened or partly come apart."]}}, "SiO₂": {"whole_molecule": {"held_by": "1 hydrogen bond between its O and the face's H", "shortest_distances_Å": {"its O to the face's H": 2.04}, "bader_charge_of_the_bound_molecule_e": 0.04, "binding_energy_eV": {"r²SCAN+rVV10": -0.86, "rev-vdW-DF2": -0.73, "optB88-vdW": -1.06, "HSE06-D3(BJ)": -0.93, "ωB97M-V": -0.89, "spread": "0.33 eV (38%)"}, "vibrations": "calculated", "desorption": {"log10_prefactor_per_second_at_250_C": 17.6, "log10_rate_constant_per_second": {"r²SCAN+rVV10": [8.8, 10.5, 11.6], "rev-vdW-DF2": [10.3, 11.7, 12.7], "optB88-vdW": [6.3, 8.5, 9.9], "HSE06-D3(BJ)": [7.9, 9.8, 11.0], "ωB97M-V": [8.4, 10.2, 11.4], "spread": [4.0, 3.2, 2.8]}}}, "fastest_reaction_by_r²SCAN+rVV10_at_250_C": {"equation": "O–H* + Ru(tmm)(CO)₃ → O–Ru(CO)₃(tmm·H)*", "doubts": ["Some of these results are doubtful; see the notes after them."], "sort": "addition of the face's O–H to its tmm ligand and its Ru", "lengths_at_its_top_Å": {"O–H, parting": 1.51, "H–C, forming": 1.3, "Ru–O, forming": 3.41}, "bader_charge_of_the_gas's_atoms_at_its_end_e": 0.73, "reaction_energy_eV": {"r²SCAN+rVV10": -1.23, "rev-vdW-DF2": -1.05, "optB88-vdW": -1.39, "HSE06-D3(BJ)": -1.19, "ωB97M-V": -1.33, "spread": "0.34 eV (28%)"}, "vibrations": "calculated", "log10_prefactor_per_second_at_250_C": 12.0, "notes_on_the_results": {"doubts": ["By r²SCAN+rVV10 at 250 °C its product mostly falls back, so its rate rests on the assumed further step, and would be higher if that is quicker.", "Its reaction energy is that of a lower form of the product, to which no way was calculated."]}}, "other_reactions": [{"equation": "Ru(tmm)(CO)₃ → Ru(tmm)(CO)₂* + CO", "doubts": ["Some of these results are doubtful; see the notes after them."], "r²SCAN+rVV10": {"reaction_energy_with_the_by_product_in_the_gas_eV": 0.93}, "notes_on_the_results": {"doubts": ["Its saddle is very loose, or another motion's."]}}]}}, "inhibitor_on_the_clean_surfaces": {"Ru(0001)": {"cell": "1.01 nm², 64 atoms before the gas, 3×3 k-points and 570 eV", "whole_molecule": {"held_by": "1 bond between its N and the face's Ru", "shortest_distances_Å": {"its N to the face's Ru": 2.35}, "its_most_stretched_bond": "Si–N, by 5%", "bader_charge_of_the_bound_molecule_e": -0.02, "binding_energy_eV": {"r²SCAN+rVV10": -1.64, "rev-vdW-DF2": -1.23, "optB88-vdW": -1.36, "spread": "0.41 eV (25%)"}, "vibrations": "calculated", "desorption": {"log10_prefactor_per_second_at_250_C": 19.9, "log10_rate_constant_per_second": {"r²SCAN+rVV10": [0.7, 4.4, 6.8], "rev-vdW-DF2": [5.6, 8.4, 10.2], "optB88-vdW": [4.1, 7.1, 9.2], "spread": [4.9, 4.0, 3.4]}}}, "fastest_reaction_by_r²SCAN+rVV10_at_250_C": {"equation": "SiMe₂(C₂H₄CF₃)(NMe₂) → C₇H₁₅F₃NSi* + H*, by C–H scission", "doubts": ["Some of these results are doubtful; see the notes after them."], "sort": "scission of one of its C–H bonds", "lengths_at_its_top_Å": {"C–H, parting": 1.44}, "bader_charge_of_the_gas's_atoms_at_its_end_e": -0.66, "reaction_energy_eV": {"r²SCAN+rVV10": -2.45, "rev-vdW-DF2": -1.96, "optB88-vdW": -1.9, "spread": "0.55 eV (22%)"}, "vibrations": "calculated", "log10_prefactor_per_second_at_250_C": 12.3, "notes_on_the_results": {"doubts": ["On its path the molecule comes near its periodic image, so the values include that contact.", "Its reaction energy is that of a lower form of the product, to which no way was calculated."]}}, "other_reactions": [{"equation": "SiMe₂(C₂H₄CF₃)(NMe₂) → SiMe₂(C₂H₄CF₃)* + NMe₂*", "doubts": ["Some of these results are doubtful; see the notes after them."], "r²SCAN+rVV10": {"reaction_energy_eV": -2.33}, "notes_on_the_results": {"doubts": ["On its path the molecule comes near its periodic image, so the values include that contact.", "Its reaction energy is that of a lower form of the product, to which no way was calculated."]}}]}, "SiO₂": {"whole_molecule": {"held_by": "1 hydrogen bond between its N and the face's H", "shortest_distances_Å": {"its N to the face's H": 1.52}, "its_most_stretched_bond": "Si–N, by 3%", "bader_charge_of_the_bound_molecule_e": 0.12, "binding_energy_eV": {"r²SCAN+rVV10": -1.16, "rev-vdW-DF2": -1.11, "optB88-vdW": -1.39, "HSE06-D3(BJ)": -1.23, "ωB97M-V": -1.12, "spread": "0.28 eV (24%)"}, "vibrations": "calculated", "desorption": {"log10_prefactor_per_second_at_250_C": 19.5, "log10_rate_constant_per_second": {"r²SCAN+rVV10": [6.6, 9.1, 10.8], "rev-vdW-DF2": [7.2, 9.6, 11.1], "optB88-vdW": [3.8, 6.9, 8.9], "HSE06-D3(BJ)": [5.8, 8.4, 10.2], "ωB97M-V": [7.1, 9.5, 11.1], "spread": [3.4, 2.7, 2.2]}}}, "fastest_reaction_by_r²SCAN+rVV10_at_250_C": {"equation": "O–H* + SiMe₂(C₂H₄CF₃)(NMe₂) → O–SiMe₂(C₂H₄CF₃)* + HNMe₂", "doubts": ["Some of these results are doubtful; see the notes after them."], "sort": "exchange of its NMe₂ with the face's O–H", "lengths_at_its_top_Å": {"O–H, parting": 2.17, "H–N, forming": 1.02, "Si–O, forming": 1.88}, "reaction_energy_with_the_by_product_in_the_gas_eV": {"r²SCAN+rVV10": -1.16, "rev-vdW-DF2": -1.03, "optB88-vdW": -1.25, "HSE06-D3(BJ)": -1.15, "ωB97M-V": -1.16, "spread": "0.22 eV (19%)"}, "desorption_barrier_of_the_by_product_eV": {"r²SCAN+rVV10": 0.45, "rev-vdW-DF2": 0.43, "optB88-vdW": 0.58, "HSE06-D3(BJ)": 0.48, "ωB97M-V": 0.48, "spread": "0.15 eV (33%)"}, "vibrations": "calculated", "log10_prefactor_per_second_at_250_C": 11.7, "notes_on_the_results": {"doubts": ["Its saddle is very loose, or another motion's."]}}}}, "inhibitor_layers": {"Ru(0001)": {"form": "a layer of SiC₇H₁₅NF₃ from SiMe₂(C₂H₄CF₃)(NMe₂), held by C–Ru and N–Ru bonds (SiMe₂(C₂H₄CF₃)(NMe₂) → SiC₇H₁₅NF₃* + ½ H₂)", "molecules_in_the_cell": 3, "molecules_per_nm2": 1.9, "height_Å": 6.2, "bonds_to_the_face": {"C–Ru": {"for_each_molecule": 2.7, "mean_Å": 2.29}, "N–Ru": {"for_each_molecule": 1.0, "mean_Å": 2.36}}, "share_of_the_face_hidden_from_above": 0.92, "widest_opening_from_above_Å": 1.3, "widest_opening_with_one_missing_Å": 5.2, "energy_of_adding_the_first_eV": {"r²SCAN+rVV10": -1.74, "rev-vdW-DF2": -1.38, "optB88-vdW": -1.37, "spread": "0.37 eV (21%)"}, "loss_by_heat": {"equation": "C₇H₁₅F₃NSi* → CH₂* + C₆H₁₃F₃NSi*", "doubts": ["Only the scission of one of each molecule's Si–C bonds was searched. Its other bonds may part far sooner.", "Some of these results are doubtful; see the notes after them."], "reaction_energy_eV": {"rev-vdW-DF2": -0.24, "optB88-vdW": -0.14}, "vibrations": "calculated and estimated", "log10_rate_of_crossing_its_top_per_molecule_per_second": {"rev-vdW-DF2": [11.3], "optB88-vdW": [10.1, 10.6, 10.9]}, "notes_on_the_results": {"doubts": ["By r²SCAN+rVV10 at 250 °C its product mostly falls back, so its rate of crossing is an upper limit on its decomposing by this path.", "In C₇H₁₅F₃NSi* → CH₂* + C₆H₁₃F₃NSi* nothing was followed to the gas. Its products lie where the path ended, which may be far above their lowest places. So the molecule may decompose nearly as fast as it crosses that top."]}}}, "SiO₂": {"form": "a layer of SiC₅H₁₀F₃ from SiMe₂(C₂H₄CF₃)(NMe₂), held by Si–O bonds, in place of some of the face's H (SiMe₂(C₂H₄CF₃)(NMe₂) + H* → SiC₅H₁₀F₃* + C₂H₇N)", "molecules_in_the_cell": 3, "molecules_per_nm2": 2.1, "height_Å": 4.1, "bonds_to_the_face": {"Si–O": {"for_each_molecule": 1.0, "mean_Å": 1.67}}, "share_of_the_face_hidden_from_above": 0.83, "widest_opening_from_above_Å": 3.3, "widest_opening_with_one_missing_Å": 5.6, "face's_protons_left_in_the_cell": {"O–H": 3}, "energy_of_adding_the_first_eV": {"r²SCAN+rVV10": -1.22, "rev-vdW-DF2": -1.13, "optB88-vdW": -1.36, "HSE06-D3(BJ)": -1.28, "ωB97M-V": -1.24, "spread": "0.23 eV (19%)"}, "loss_by_heat": {"equation": "C₅H₁₀F₃OSi* + H* → C₅H₁₁F₃OSi", "reaction_energy_with_the_by_product_in_the_gas_eV": {"r²SCAN+rVV10": 2.99, "rev-vdW-DF2": 2.67, "optB88-vdW": 3.17, "HSE06-D3(BJ)": 2.9, "ωB97M-V": 3.04, "spread": "0.50 eV (17%)"}, "vibrations": "calculated", "log10_rate_per_molecule_per_second": {"r²SCAN+rVV10": [-14.8, -8.3, -3.9], "rev-vdW-DF2": [-11.1, -5.3, -1.4], "optB88-vdW": [-17.0, -10.0, -5.3], "HSE06-D3(BJ)": [-13.8, -7.5, -3.2], "ωB97M-V": [-15.5, -8.8, -4.3], "spread": [5.9, 4.7, 3.9]}, "notes_on_the_results": {"doubts": ["Its energy rises all the way to its products, with no transition state."]}}}}, "precursor_on_a_full_layer": {"SiO₂": {"not_searched": ["No attack on the inhibitor was searched, since none of the usual sorts suits it and this precursor.", "The products of loss of its CO to the gas didn't keep their bonds as DFT relaxed them."], "whole_molecule": {"held_by": "no bond or hydrogen bond, going by distances", "shortest_distances_Å": {"its H to an inhibitor's F": 2.37}, "height_of_its_Ru_above_the_undisturbed_layer's_highest_heavy_atom_Å": -0.2, "bader_charge_of_the_bound_molecule_e": 0.0, "binding_energy_eV": {"r²SCAN+rVV10": -0.65, "rev-vdW-DF2": -0.54, "optB88-vdW": -0.84, "HSE06-D3(BJ)": -0.57, "ωB97M-V": -0.65, "spread": "0.30 eV (46%)"}, "vibrations": "estimated", "desorption": {"log10_prefactor_per_second_at_250_C": 17.6, "log10_rate_constant_per_second": {"r²SCAN+rVV10": [11.2, 12.4, "at once"], "rev-vdW-DF2": [12.5, "at once", "at once"], "optB88-vdW": [8.9, 10.5, 11.7], "HSE06-D3(BJ)": [12.1, "at once", "at once"], "ωB97M-V": [11.2, 12.4, "at once"], "spread": [3.6, null, null]}}}}}, "precursor_on_a_layer_with_one_molecule_missing": {"Ru(0001)": {"note": "These take the layer as given, though r²SCAN+rVV10 doesn't show it to stay at 150 or 250 or 350 °C.", "cell": "1.57 nm², with 154 atoms in the slab and its layer, 2×2 k-points and a cutoff of 570 eV", "not_searched": ["No further reaction was searched, since in the learned potential the precursor reacts freely with the face itself.", "The products of scission of its Ru–CO bond didn't keep their bonds as DFT relaxed them."], "whole_molecule": {"held_by": "bonding of its C to the face's Ru", "shortest_distances_Å": {"its C to the face's Ru": 2.26}, "height_of_its_Ru_above_the_undisturbed_layer's_highest_heavy_atom_Å": -1.3, "bader_charge_of_the_bound_molecule_e": -0.22, "binding_energy_eV": {"r²SCAN+rVV10": -1.28, "rev-vdW-DF2": -0.96, "optB88-vdW": -1.1, "spread": "0.32 eV (25%)"}, "vibrations": "estimated", "desorption": {"log10_prefactor_per_second_at_250_C": 17.6, "log10_rate_constant_per_second": {"r²SCAN+rVV10": [2.6, 5.5, 7.4], "rev-vdW-DF2": [6.3, 8.5, 10.0], "optB88-vdW": [4.7, 7.2, 8.9], "spread": [3.7, 3.0, 2.6]}}}, "fastest_reaction_by_r²SCAN+rVV10_at_250_C": {"equation": "Ru(tmm)(CO)₃ → its products* (Ru–C parted)", "doubts": ["Some of these results are doubtful; see the notes after them."], "sort": "the reaction of a pose as DFT relaxed it", "reaction_energy_eV": {"r²SCAN+rVV10": -3.8, "rev-vdW-DF2": -3.21, "optB88-vdW": -3.28, "spread": "0.59 eV (16%)"}, "vibrations": "estimated", "notes_on_the_results": {"doubts": ["No barrier was found on the path to its product, so its rate is an upper limit.", "That nothing hinders its way from the gas is the learned potential's finding alone."]}}}, "SiO₂": {"not_searched": ["No attack on the inhibitor was searched, since none of the usual sorts suits it and this precursor."], "whole_molecule": {"held_by": "no bond or hydrogen bond, going by distances", "shortest_distances_Å": {"its O to the face's Si": 3.2}, "height_of_its_Ru_above_the_undisturbed_layer's_highest_heavy_atom_Å": -2.0, "bader_charge_of_the_bound_molecule_e": 0.0, "binding_energy_eV": {"r²SCAN+rVV10": -0.66, "rev-vdW-DF2": -0.6, "optB88-vdW": -0.93, "HSE06-D3(BJ)": -0.75, "ωB97M-V": -0.75, "spread": "0.33 eV (50%)"}, "vibrations": "estimated", "desorption": {"log10_prefactor_per_second_at_250_C": 17.6, "log10_rate_constant_per_second": {"r²SCAN+rVV10": [11.0, 12.3, "at once"], "rev-vdW-DF2": [11.8, 12.9, "at once"], "optB88-vdW": [7.8, 9.7, 10.9], "HSE06-D3(BJ)": [10.0, 11.5, 12.4], "ωB97M-V": [10.0, 11.4, 12.4], "spread": [4.0, 3.2, null]}}}, "fastest_reaction_by_r²SCAN+rVV10_at_250_C": {"equation": "O–H* + Ru(tmm)(CO)₃ → O–Ru(CO)₃(tmm·H)*", "doubts": ["Some of these results are doubtful; see the notes after them."], "sort": "addition of the face's O–H to its tmm ligand and its Ru", "lengths_at_its_top_Å": {"O–H, parting": 1.46, "H–C, forming": 1.26, "Ru–O, forming": 2.86}, "reaction_energy_eV": {"rev-vdW-DF2": -0.44, "optB88-vdW": -0.89, "HSE06-D3(BJ)": -0.57, "ωB97M-V": -0.82}, "vibrations": "calculated and estimated", "log10_prefactor_per_second_at_250_C": 12.2, "notes_on_the_results": {"doubts": ["By r²SCAN+rVV10 at 250 °C its product mostly falls back, so its rate rests on the assumed further step, and would be higher if that is quicker."]}}, "other_reactions": [{"equation": "Ru(tmm)(CO)₃ → Ru(tmm)(CO)₂* + CO", "r²SCAN+rVV10": {"reaction_energy_with_the_by_product_in_the_gas_eV": 1.07}}]}}, "comparison": {"about": "These are calculated steps on ideal slabs, and no forecast of whether or where a film grows, even where the methods agree. A rule that we built on such steps called 22 of 50 published cases of selective deposition rightly (44%), where always saying “no selectivity” gets 25. What follows comes from the same states as the rates above. The precursor's uptake is how often an empty site gains it for at least a second. Where the bound molecule stays that long, every collision is assumed to count, less any that a calculated saddle before that state turns back. Otherwise it's the collisions times the chance of its likeliest reaction that leaves its central atom there. It has a range where a product can fall back or carry that atom off, or where the whole molecule, if it ignored its neighbours, would fill most sites but leaves within a second, as the further step that uses that state up takes a second or no time. Where r²SCAN+rVV10 has a by-product leave within that second, its calculated exit is the further step, and gives no range. By our own criterion the inhibitor stays where a lone molecule takes the layer's form within 100 s at 100 Pa, and then can't return to the gas within a second. A form that loses an H to a metal, or an acidic one to a bare metallic nitride's N or a metal's adsorbed O (whose hop to the metal is assumed), stays instead unless it's over 0.2 eV uphill in free energy, with that H adsorbed or gone as H₂ at 0.1 Pa, and always where we lack the H's energy. The layer is then taken to be complete, unless heat removes one of its molecules, or takes one over the top of a scission on a metal (other than a β hydrogen's), within a second, which may only thin it, and the precursor then has no rate. Nor has it where a form that wouldn't last crosses such a top, or loses one of two fragments other than H, sooner than it returns to the gas. Otherwise, where no form stays the surface is taken to be clean, though a few molecules may still break there, and where only another form does, whose layer wasn't calculated, the precursor has no rate. A layer is full by our own cut-off on what a further molecule gains, and a missing molecule's site is as it was before the inhibitor came. Further bonds, cross-links and reactions of a molecule's leftover ligands are left out, and only a few sorts of loss were searched. A form that has given off a by-product is assumed not to return, though on a hydroxylated oxide it might, by taking a neighbouring OH's proton.", "the_inhibitor's_fate": {"Ru(0001)": {"note": "These leave out a possible way of decomposing, which wasn't searched.", "r²SCAN+rVV10": ["thins or decomposes", "thins or decomposes", "thins or decomposes"], "rev-vdW-DF2": ["thins or decomposes", "thins or decomposes", "thins or decomposes"], "optB88-vdW": ["thins or decomposes", "thins or decomposes", "thins or decomposes"]}, "SiO₂": {"r²SCAN+rVV10": ["stays", "stays", "stays"], "rev-vdW-DF2": ["stays", "stays", "stays"], "optB88-vdW": ["stays", "stays", "stays"], "HSE06-D3(BJ)": ["stays", "stays", "stays"], "ωB97M-V": ["stays", "stays", "stays"]}}, "log10_of_the_precursor's_uptake_on_Ru(0001)_over_that_on_SiO₂": {"without the inhibitor": {"r²SCAN+rVV10": [7.6, 8.0, "7.0 to 9.6"], "rev-vdW-DF2": [8.5, "7.9 to 9.6", "7.5 to 11.0"], "optB88-vdW": [4.5, "4.7 to 6.4", "4.8 to 8.3"], "spread": [4.0, 3.3, 2.7]}}, "at_250_C": {"without the inhibitor": "By r²SCAN+rVV10, on Ru(0001) the precursor binds by 4.2 eV and stays, and is assumed to be taken up at every collision, which is an upper limit, as any barrier on its way in is left out. On Ru(0001) its bound state already has a bond far longer than in the gas, and so is partly reacted. On SiO₂ the precursor is taken up by reacting (O–H* + Ru(tmm)(CO)₃ → O–Ru(CO)₃(tmm·H)*), at about 10^-4 s⁻¹. Its calculated uptake is at least tenfold faster on Ru(0001) by all 3 methods."}}, "run_times": {"about": "Measured hours of all the calculations that this pair draws on, most of which other records share. A card is a GPU.", "programs": ["dft", "dft", "PET-MAD-S 1.6.0", "dft-python", "simple-dftd3 1.7"], "r²SCAN+rVV10": {"core_hours": 1666.79}, "rev-vdW-DF2": {"core_hours": 191.36}, "optB88-vdW": {"core_hours": 233.3}, "HSE06-D3(BJ)": {"core_hours": 53.83, "card_hours": 0.06}, "ωB97M-V": {"core_hours": 156.52, "card_hours": 0.14}, "searches, and other runs": {"core_hours": 743.28, "card_hours": 0.25}}}